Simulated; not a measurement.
{"conductor": "Cu (fcc)", "boundary": "Σ93 (825)[11-2] symmetric tilt boundary", "disorientation_deg": 35.2, "series": ["The resistance of grain boundaries in Cu (fcc): symmetric tilt about [11-2]", "The resistance of the Σ93 (825)[11-2] symmetric tilt boundary in cubic conductors"], "method": "Landauer transmission at zero bias between two semi-infinite perfect crystals, from plane-wave PAW DFT in our DFT code, in r²SCAN, PBEsol and LAK (the meta-GGA of Lebeda, Aschebrock and Kümmel), all on one structure. The junction's potential comes from a slab of 289 atoms, with about 15 Å or more of each crystal, k-points that span 38 Å or more, a Gaussian smearing of 0.1 eV and no search for lower electronic states. Each crystal's potential comes from a bulk run of its own. The plane waves fade out smoothly around 450 eV in r²SCAN, 360 eV in PBEsol and 570 eV in LAK. The conductance per area, G, is averaged over the electrons' energies at 300 K, with the atoms at rest, and is summed over 951 inequivalent k-points in r²SCAN, which the program refined. With G₁ and G₂ the perfect crystals' ballistic conductances, the specific resistance is 1/G − (1/G₁ + 1/G₂)/2, a formula that takes the arriving electrons' directions to be randomised. 1 fΩ m² is 10⁻¹⁵ Ω m². In r²SCAN, PBEsol and LAK we left out the program's second self-consistent run, at 300 K and on refined k-points.", "structure_found_by": "The clean boundary is flat, ordered and at 0 K. 2,015 trials on interatomic potentials, ranked by the learned potential PET-MAD, proposed its forms. r²SCAN relaxed the best in a periodic bicrystal, whose boundaries are about 12 Å apart, and this is the lowest that ended soundly, or the simplest that ties with it. It was then set between two perfect crystals at r²SCAN's lattice, which were held at the offset of that bicrystal's grains, and r²SCAN relaxed the 24 Å between them again, in a slab with about 7 Å or more of each.", "tests": "On 15 ordered grain boundaries in 11 conductors, 25 Å of each crystal in the slab changed the resistance by at most 0.5%. Relaxing a region about 10 Å thicker around each of those boundaries changed its resistance by at most 2%. As a second code, SIESTA with TBtrans repeated 200 of our smaller ordered boundaries in PBEsol, on the same structures and by the same formula. Of those, 95 had a guest, and 183 were drawn at random. It gave no result on 2 more. Our DFT code's whole resistance differed from SIESTA's by a median 1.3%, and by at most 20%.", "lab_check": "This method missed its lab check. As a share of what measured polycrystals show for each boundary crossed, which is itself uncertain by up to twofold, the median resistance of clean coincidence boundaries was about 90% in Al, 20% in Cu and 20% in Ni. Against less certain measurements it was about 50% in Au and 80% in Mo. Aluminium's coherent twin resisted 9 times as much as in its one measurement, in each of two programs. Earlier studies by this method missed too, as real boundaries in bulk metals resisted more than the calculated ones.", "results": {"r²SCAN": {"specific_resistance_fOhm_m2": 0.126, "conductance_per_fOhm_m2": 1.004, "perfect_crystal's_ballistic_conductance_per_fOhm_m2": 1.15, "percent_of_channels_reflected": 12.7, "program's_estimate_of_the_k_sum's_error_in_the_conductance_percent": 0.3}, "PBEsol": {"specific_resistance_fOhm_m2": 0.126, "conductance_per_fOhm_m2": 1.007, "perfect_crystal's_ballistic_conductance_per_fOhm_m2": 1.15, "percent_of_channels_reflected": 12.6, "program's_estimate_of_the_k_sum's_error_in_the_conductance_percent": 0.3}, "LAK": {"specific_resistance_fOhm_m2": 0.13, "conductance_per_fOhm_m2": 0.9985, "perfect_crystal's_ballistic_conductance_per_fOhm_m2": 1.15, "percent_of_channels_reflected": 13.0, "program's_estimate_of_the_k_sum's_error_in_the_conductance_percent": 0.3}}, "range_across_methods_as_percent_of_their_mean": 3.9, "resistivity_that_one_such_boundary_across_a_line_every_10_nm_would_add_uOhm_cm": {"r²SCAN": 1.26, "PBEsol": 1.26, "LAK": 1.3}, "the_boundary": {"about": "In r²SCAN, for the clean boundary in the periodic bicrystal. A bond joins atoms within 3.05 Å. An atom is disturbed if its neighbours lie, as a root mean square, over a tenth of the shortest bond from their places in either grain.", "lattice_constants_A": [3.576, 3.576, 3.576], "energy_J_m2": 0.903, "excess_volume_A3_per_A2": 0.25, "repeat's_area_A2": 61.6, "the_boundary's_plane_is": "a mirror", "disturbed_atoms_per_nm2": 37.3, "net_bonds_missing_per_nm2": 11.4, "shortest_distances_A": {"bicrystal": {"Cu–Cu": 2.3}, "bulk": {"Cu–Cu": 2.53}}}, "its_electrons": {"method": "r²SCAN", "percent_reflected_at_0.15_eV_below_the_Fermi_level_at_it_and_0.15_eV_above": [11, 13, 14], "least_and_most_Bader_charge_e": {"between_the_crystals": {"Cu": [-0.08, 0.09]}, "in_the_lower_crystal": {"Cu": 0.0}}}, "structure": {"repeat_in_the_plane_A": [[4.3793, 0.0, 0.0], [0.0, 14.0774, 0.0]], "lower_crystal": {"fills_the_heights_below_A": 0.034, "vectors_A": [[4.3793, 0.0, 0.0], [0.0, 14.0774, 0.0], [-0.7299, 4.314, 0.1854]], "atoms_A": [["Cu", 2.555, 11.92, 5.873]]}, "atoms_between_A": [["Cu", 3.284, 4.884, 0.125], ["Cu", 2.558, 9.198, 0.312], ["Cu", 1.823, 13.506, 0.492], ["Cu", 1.09, 3.745, 0.676], ["Cu", 0.368, 8.064, 0.874], ["Cu", 4.014, 12.372, 1.052], ["Cu", 3.277, 2.608, 1.232], ["Cu", 2.559, 6.93, 1.426], ["Cu", 1.829, 11.239, 1.616], ["Cu", 1.087, 1.47, 1.79], ["Cu", 0.364, 5.793, 1.981], ["Cu", 4.023, 10.109, 2.175], ["Cu", 3.277, 0.334, 2.344], ["Cu", 2.548, 4.652, 2.525], ["Cu", 1.838, 8.977, 2.728], ["Cu", 1.091, 13.278, 2.906], ["Cu", 0.351, 3.511, 3.078], ["Cu", 4.025, 7.844, 3.291], ["Cu", 3.291, 12.148, 3.471], ["Cu", 2.54, 2.372, 3.633], ["Cu", 1.834, 6.707, 3.826], ["Cu", 1.109, 11.022, 4.036], ["Cu", 0.349, 1.235, 4.197], ["Cu", 4.006, 5.561, 4.378], ["Cu", 3.306, 9.891, 4.599], ["Cu", 2.545, 0.101, 4.756], ["Cu", 1.807, 4.415, 4.913], ["Cu", 1.124, 8.767, 5.137], ["Cu", 0.362, 13.056, 5.335], ["Cu", 3.984, 3.27, 5.484], ["Cu", 3.299, 7.62, 5.704], ["Cu", 2.568, 11.925, 5.901], ["Cu", 1.799, 2.131, 6.035], ["Cu", 1.101, 6.478, 6.198], ["Cu", 0.392, 10.817, 6.467], ["Cu", 3.983, 1.003, 6.625], ["Cu", 3.252, 5.316, 6.77], ["Cu", 2.598, 9.676, 7.045], ["Cu", 1.812, 13.949, 7.182], ["Cu", 1.065, 4.174, 7.286], ["Cu", 0.422, 8.561, 7.508], ["Cu", 4.003, 12.841, 7.787], ["Cu", 3.234, 3.031, 7.909], ["Cu", 2.559, 7.385, 8.102], ["Cu", 1.851, 11.697, 8.344], ["Cu", 1.068, 1.905, 8.434], ["Cu", 0.367, 6.237, 8.521], ["Cu", 4.046, 10.612, 8.917], ["Cu", 3.218, 0.782, 9.089], ["Cu", 2.487, 5.062, 9.176], ["Cu", 1.928, 9.454, 9.534], ["Cu", 1.086, 13.72, 9.596], ["Cu", 0.351, 3.957, 9.646], ["Cu", 4.12, 8.329, 9.79], ["Cu", 3.23, 12.641, 10.306], ["Cu", 2.477, 2.842, 10.421], ["Cu", 1.758, 7.104, 10.493], ["Cu", 1.082, 11.456, 10.731], ["Cu", 0.347, 1.677, 10.763], ["Cu", 3.988, 6.022, 10.786], ["Cu", 2.595, 0.718, 11.932], ["Cu", 3.278, 10.672, 11.932], ["Cu", 0.452, 13.536, 11.932], ["Cu", 1.883, 4.984, 11.932], ["Cu", 1.081, 9.246, 11.932], ["Cu", 3.284, 8.205, 11.932], ["Cu", 4.129, 3.791, 11.932], ["Cu", 3.988, 6.022, 13.078], ["Cu", 0.347, 1.677, 13.101], ["Cu", 1.082, 11.456, 13.133], ["Cu", 1.758, 7.104, 13.371], ["Cu", 2.477, 2.842, 13.443], ["Cu", 3.23, 12.641, 13.558], ["Cu", 4.12, 8.329, 14.074], ["Cu", 0.351, 3.957, 14.218], ["Cu", 1.086, 13.72, 14.268], ["Cu", 1.928, 9.454, 14.33], ["Cu", 2.487, 5.062, 14.688], ["Cu", 3.218, 0.782, 14.775], ["Cu", 4.046, 10.612, 14.947], ["Cu", 0.367, 6.237, 15.343], ["Cu", 1.068, 1.905, 15.43], ["Cu", 1.851, 11.697, 15.52], ["Cu", 2.559, 7.385, 15.762], ["Cu", 3.234, 3.031, 15.955], ["Cu", 4.003, 12.841, 16.077], ["Cu", 0.422, 8.561, 16.356], ["Cu", 1.065, 4.174, 16.578], ["Cu", 1.812, 13.949, 16.682], ["Cu", 2.598, 9.676, 16.819], ["Cu", 3.252, 5.316, 17.094], ["Cu", 3.983, 1.003, 17.239], ["Cu", 0.392, 10.817, 17.397], ["Cu", 1.101, 6.478, 17.666], ["Cu", 1.799, 2.131, 17.829], ["Cu", 2.568, 11.925, 17.963], ["Cu", 3.299, 7.62, 18.16], ["Cu", 3.984, 3.27, 18.38], ["Cu", 0.362, 13.056, 18.529], ["Cu", 1.124, 8.767, 18.727], ["Cu", 1.807, 4.415, 18.951], ["Cu", 2.545, 0.101, 19.108], ["Cu", 3.306, 9.891, 19.265], ["Cu", 4.006, 5.561, 19.486], ["Cu", 0.349, 1.235, 19.667], ["Cu", 1.109, 11.022, 19.828], ["Cu", 1.834, 6.707, 20.038], ["Cu", 2.54, 2.372, 20.231], ["Cu", 3.291, 12.148, 20.393], ["Cu", 4.025, 7.844, 20.573], ["Cu", 0.351, 3.511, 20.786], ["Cu", 1.091, 13.278, 20.958], ["Cu", 1.838, 8.977, 21.136], ["Cu", 2.548, 4.652, 21.339], ["Cu", 3.277, 0.334, 21.52], ["Cu", 4.023, 10.109, 21.689], ["Cu", 0.364, 5.793, 21.883], ["Cu", 1.087, 1.47, 22.074], ["Cu", 1.829, 11.239, 22.248], ["Cu", 2.559, 6.93, 22.438], ["Cu", 3.277, 2.608, 22.632], ["Cu", 4.014, 12.372, 22.812], ["Cu", 0.368, 8.064, 22.99], ["Cu", 1.09, 3.745, 23.188], ["Cu", 1.823, 13.506, 23.372], ["Cu", 2.558, 9.198, 23.552], ["Cu", 3.284, 4.884, 23.739]], "upper_crystal": {"fills_the_heights_above_A": 23.83, "vectors_A": [[-4.3793, 0.0, 0.0], [0.0, -14.0774, 0.0], [0.7299, -4.314, 0.1854]], "atoms_A": [["Cu", 1.825, 2.157, 17.805]]}}, "run_times": ["r²SCAN relaxation between two leads, in our DFT code (203 atoms): 24 s on one H200.", "r²SCAN transmission in our DFT code, in which at least one calculation stopped for want of memory (289 atoms): 727 s on 32 vCPUs (Intel Xeon).", "r²SCAN transmission in our DFT code (289 atoms): 403 s on one H100.", "PBEsol transmission in our DFT code (289 atoms): 11,308 s on 32 vCPUs (Intel Xeon).", "LAK transmission in our DFT code, in which at least one calculation stopped for want of memory: 1,298 s on 32 vCPUs (Intel Xeon).", "LAK transmission in our DFT code (289 atoms): 19,510 s on 32 vCPUs (Intel Xeon)."]}